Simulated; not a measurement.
{"property": "migration barrier of a dopant or an impurity", "host": "Al2O3", "host_structure": "corundum", "guest": "P", "defect": "interstitial P", "charge": -1, "unpaired_electrons": 0, "choice_of_charge": "A rough first look in r²SCAN tried the charges +5, +3, +1 and −1. This one was taken as the lowest of those over part of the gap. It needn't be the stable one at a given Fermi level.", "definition": "The highest point of the lowest path that was found on which the guest can travel without end in at least one direction, counted from the defect's lowest form (a form is a relaxed local minimum), at a fixed charge and spin. As for diffusion in equilibrium, the path needn't pass through that form, though a guest that starts there has to get out of it first. The guest may take a host atom's site while that atom stays beside it (within 3.3 Å for the lowest form, unless the path has a lower one, and about 4.7 Å on the way, or 0.3 Å more in the larger cell). It leaves out the energy to form the defect, and any trapping at others.", "method": "Plane-wave PAW DFT in our DFT code, on the host's r²SCAN lattice, with the supercell fixed and all atoms free. Forms were relaxed from many starts and joined by climbing-image elastic bands, in r²SCAN at 420 eV, in 80 sites with one mean-value k-point. The search then went on from its low forms and hops in 270 sites with the Γ point. In all it took 69 relaxations and 42 bands in r²SCAN. r²SCAN's barrier is from single points on the deciding structures, at 520 eV with one mean-value k-point. HSE06's adds to each of those the change from r²SCAN to HSE06 in the 80-site cell, where both relaxed the forms and the bands. HSE06 had no search of its own. The barrier has no spin polarisation. Single points at 420 eV, with the searches' k-points, then tested the lowest form and the highest saddle against r²SCAN's triplet and, if that lay under 2.5 eV above, against a start with opposite spins. Warnings about magnetism can come from those. A charged cell has a uniform background, and no correction, which would nearly cancel in a barrier. There is no zero-point, thermal, spin–orbit or added dispersion term.", "known_errors": "Against measured barriers of interstitials, r²SCAN missed 13 in covalent semiconductors, mostly silicon, by 0.11 eV on average (at worst 0.75 too low); 5 of H, Li and He in TiO₂, SnO₂ and In₂O₃ by 0.42 eV on average (at worst 1.15 too low); and 10 loosely measured ones, most in nitrides, by 0.43 eV on average (at worst 1.15 too low). HSE06 did about as well. None was of a halogen or in HfO₂, ZrO₂ or Al₂O₃, and a measured barrier can include trapping or be along a harder direction. The search can miss a lower form or path. A second one, with other random starts and twice the effort, moved 3 of 97 barriers by over 0.1 eV. VASP, on the same structures, came within 0.02 eV of 18 r²SCAN barriers of closed-shell defects in hosts with a gap, on average, and 0.11 at worst.", "migration_barrier_eV": {"r2SCAN": 1.26, "HSE06": 1.16}, "r2SCAN_barrier_is_for_travel": "in all three dimensions", "directions": {"about": "These are r²SCAN's as relaxed, and those by extent count from form A. Directions and planes are in the conventional cell, and stand for their equivalents, which together may span more dimensions than one path does. All but the lowest had a lighter search, and so are upper bounds.", "r2SCAN_barriers_by_extent_of_travel_eV": {"in all three dimensions": 1.26}}, "path": {"about": "Structures and energies here are r²SCAN's as relaxed, before the final single points, and energies count from form A. A letter stands for all of a form's copies by symmetry, and a hop may be taken either way. Up to five of the lowest forms are listed, with those on the path. Other atoms than those named may lie well off their sites.", "forms": {"A": {"r2SCAN_energy_eV": 0.0, "is": "P on a site of O, with a displaced O atom 1.6 Å from it. Nearest to the guest are 1 O at 1.63 Å."}, "B": {"r2SCAN_energy_eV": 0.89, "is": "P 1.0 Å from a site of O. Nearest to the guest are 1 O at 1.68 Å and 1 Al at 2.10 Å."}, "C": {"r2SCAN_energy_eV": 1.23, "is": "P between the sites. Nearest to the guest are 2 O at 1.84 to 1.85 Å and 2 Al at 2.11 Å."}, "D": {"r2SCAN_energy_eV": 1.3, "is": "P between the sites. Nearest to the guest are 1 O at 1.64 Å and 1 Al at 2.09 Å."}}, "hops": [{"hop": 1, "between": ["A", "A"], "largest_moves": "P by 2.7 Å, O by 1.6 Å and O by 1.5 Å", "r2SCAN_energies_along_it_eV": [0.0, 0.39, 0.55, 0.89, 0.94, 1.18, 1.01, 0.55, 0.31, 0.0]}, {"hop": 2, "between": ["A", "A"], "largest_moves": "P by 2.6 Å, O by 1.6 Å and O by 1.6 Å", "r2SCAN_energies_along_it_eV": [0.0, 0.35, 0.96, 1.25, 1.23, 1.26, 0.89, 0.33, 0.0], "is_the_highest": true}], "a_sequence_of_hops_that_repeats": [1, 2], "at_the_highest_saddle": "Nearest to the guest are 1 O at 1.73 Å, 1 O at 2.01 Å and 2 Al at 2.10 to 2.11 Å."}, "r2SCAN_as_relaxed_by_sites_in_the_supercell_eV": {"80": 1.39, "270": 1.26, "80, for the larger cell's form and saddle": 1.39}, "structures": {"about": "The cells are the host's r²SCAN ones. The atoms are those within 4.5 Å of the guest, in Å from it, as r²SCAN relaxed them. The saddle needn't lie beside the lowest form.", "space_group": "R-3c (167)", "conventional_cell_ang": [[4.759, 0.0, 0.0], [-2.379, 4.121, 0.0], [0.0, 0.0, 12.995]], "supercell_ang": [[-7.138, -12.364, 0.0], [-7.138, 12.364, 0.0], [0.0, -8.242, -12.995]], "lowest_form": ["P 0.00 0.00 0.00", "O -1.44 0.11 -0.77", "Al 0.83 -1.71 -0.90", "Al 0.89 1.45 -1.41", "Al 0.58 1.56 1.47", "Al -2.03 0.03 0.93", "O 2.26 1.49 0.01", "O 1.60 0.09 2.20", "O 1.52 -0.08 -2.29", "O -0.05 2.79 0.10", "O -0.66 -1.55 -2.24", "O -1.06 -1.25 2.32", "O 2.44 -1.49 0.01", "O -0.26 -2.87 0.02", "O -1.04 1.38 2.33", "O -0.81 1.71 -2.24", "O -2.59 -1.61 0.20", "Al -1.60 0.05 -2.66", "Al 3.05 0.08 0.86", "O -2.78 1.62 0.21", "Al -1.66 2.81 -0.77", "Al 0.65 -1.30 3.04", "Al -1.70 -2.76 -1.26", "Al -1.72 -2.73 1.42", "O 1.57 -2.70 -2.18", "Al 0.74 -1.31 -3.51", "O 1.40 -2.79 2.20", "O 1.68 2.87 -2.15", "Al -1.70 0.08 3.57", "O -3.25 0.09 2.27", "O 1.42 2.96 2.25", "O -3.39 -0.05 -2.10", "Al 0.70 -4.12 0.92", "O -0.21 0.06 -4.28", "Al 3.07 -2.69 1.37", "Al 3.13 2.85 -0.79", "Al 3.14 0.05 -3.01", "Al 0.69 4.23 0.90", "O -0.04 -0.05 4.39", "Al -4.11 -1.35 -0.78", "Al 3.20 -2.73 -1.29"], "highest_saddle": ["P 0.00 0.00 0.00", "O 1.47 0.87 0.26", "O -1.66 -1.10 -0.26", "Al -0.70 0.53 -1.90", "Al -0.66 0.44 1.95", "Al 1.80 -0.99 0.75", "O -1.53 2.00 -0.22", "Al -0.61 -2.33 -0.94", "O 0.28 -0.99 2.43", "O 0.04 -1.08 -2.47", "O 1.06 -2.61 -0.09", "Al 1.87 1.96 -0.97", "O 0.10 2.00 2.21", "O 0.31 1.91 -2.38", "O -2.39 0.33 2.17", "Al -3.07 -0.96 0.74", "Al -0.67 3.19 0.69", "O 2.46 0.57 -2.28", "O -2.39 0.57 -2.37", "O 2.57 0.27 2.25", "O 1.00 3.39 -0.13", "O 3.43 -0.84 -0.08", "Al 1.74 -0.94 -3.13", "Al -3.08 1.85 -0.93", "O -2.31 -2.21 2.12", "Al 1.80 1.80 2.93", "Al -0.67 -2.39 3.00", "O 2.46 -2.23 2.08", "O -2.14 -2.38 -2.38", "O 3.57 1.78 -0.16", "O -3.98 0.45 -0.09", "Al 1.75 -0.97 3.49", "O -1.57 -3.73 -0.11", "O 2.65 -2.31 -2.26", "O 0.09 -3.59 -2.28", "Al 1.73 -3.73 1.23", "Al 4.12 0.45 1.24", "Al 1.74 -3.72 -1.41", "O 0.08 -3.82 2.10", "Al -0.66 -2.33 -3.64", "Al 4.13 0.44 -1.41", "O -2.12 3.21 2.11", "Al 1.73 1.84 -3.63", "O 1.01 0.56 4.30", "Al -3.06 -0.98 -3.13"]}, "warnings_in_any_run_including_those_set_aside": {"cutoff_below_recommended": "The cutoff of 420 eV is below the recommended 500 eV.", "barrier_in_doubt": "The path is highest at an end point, so it has no barrier, to the accuracy of force_tolerance.", "neb_end_point": "The last end point is at least 1.296 eV higher than another geometry on the same side of the energy maximum, so the barrier from this end point is underestimated."}, "run_times": ["a first look at one charge, with several r²SCAN relaxations side by side, in our DFT code (81 atoms): 200 s on 16 vCPUs (AMD EPYC).", "a stretch of the search, which is many r²SCAN relaxations and elastic bands, in our DFT code, 2 runs (81 to 271 atoms): 1,979 to 2,149 s each on 16 vCPUs (AMD EPYC).", "r²SCAN single point, in our DFT code, 2 runs (81 atoms): 10 to 11 s each on 16 vCPUs (AMD EPYC).", "r²SCAN single point, at the higher cutoff and on the finer mesh, in our DFT code, 3 runs (271 atoms): 39 to 45 s each on 16 vCPUs (AMD EPYC).", "relaxations in r²SCAN and then in HSE06, in our DFT code (81 atoms): 41 s on 16 vCPUs (AMD EPYC).", "elastic bands in r²SCAN and then in HSE06, with their ends' relaxations, in our DFT code, 2 runs (81 atoms): 270 to 296 s each on 16 vCPUs (AMD EPYC).", "HSE06 single point, in our DFT code (81 atoms): 25 s on 16 vCPUs (AMD EPYC).", "r²SCAN single points that test a closed shell against spin-polarised states, in our DFT code, 3 runs (81 to 271 atoms): 31 to 117 s each on 16 vCPUs (AMD EPYC)."]}